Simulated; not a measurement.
{"formula": "LiNi(SO4)F", "space_group": "P-1", "property": "band gap and magnetic moments under pressure", "method": {"name": "r²SCAN+U (U = 2.4 eV on Ni), from cells of slightly less and more volume with the shape and atoms relaxed, at 0 K", "program": "dft", "known_error": "In our tests of r²SCAN on nine mostly stiff crystals without moments, the gap's dE/d ln V was on average 1.0 eV from the measured one and its dE/dP 7 meV per GPa, though a soft crystal's error per GPa can be many times that, and those tests say nothing of a magnet's slopes."}, "notes": ["The remaining notes are on the crystal's structure and ground state.", "In our tests on oxides of divalent Mn or Ni, the gap in r²SCAN with a U was mostly too narrow, by up to 1.8 eV.", "r²SCAN+U can choose the wrong magnetic order, or give one to a crystal that really has none."], "caution": "Some of these results are doubtful; see the notes after them.", "structure": {"cell": {"a": 5.122, "b": 5.377, "c": 7.135, "alpha": 106.87, "beta": 107.74, "gamma": 98.75}, "sites": [["Li", "2i", 0.2793, 0.6451, 0.2957], ["Ni", "1a", 0, 0, 0], ["Ni", "1b", 0, 0, 0.5], ["S", "2i", 0.3239, 0.6456, 0.7531], ["O", "2i", 0.0921, 0.6507, 0.8373], ["O", "2i", 0.2849, 0.7875, 0.6006], ["O", "2i", 0.3167, 0.3619, 0.6419], ["O", "2i", 0.3977, 0.2353, 0.0746], ["F", "2i", 0.1238, 0.917, 0.2583]], "relaxed_in": "r²SCAN+U (U = 2.4 eV on Ni)", "starting_structure": "a calculated one from the Open Quantum Materials Database"}, "values": {"gap_slope_with_pressure_meV_per_GPa": null, "gap_slope_with_log_volume_eV": null, "least_direct_gap_slope_with_log_volume_eV": null, "log_moment_slope_with_log_volume": 0.0, "hydrostatic_bulk_modulus_GPa": 69.7}, "ground_state": {"method": "r²SCAN+U", "program": "dft", "energy_above_hull_meV_per_atom": 1, "band_gap_eV": 4.62, "magnetic_order": "antiferromagnetic"}, "notes_on_the_results": {"notes": ["With 2% less and more volume (steps of 0.02 in ln V), and the shape and atoms relaxed, in the same magnetic order, the pressure changes by +1.46 and −1.33 GPa, which is a bulk modulus of 69.7 GPa. Each 1% of volume changes a by 0.29%, b by 0.23% and c by 0.45%, and the angles too.", "The r²SCAN+U gap changes by +43 meV when squeezed and by −59 meV when stretched. Those make no single slope. The squeezed side alone gives a dE/d ln V of −2.13 eV and the stretched side −2.97, and neither counts as a result.", "The least direct gap changes by +43 meV when squeezed and by −51 meV when stretched. Those make no single slope. The squeezed side alone gives a dE/d ln V of −2.16 eV and the stretched side −2.57, and neither counts as a result.", "The integral of the spin density's size, which is 0.25 μB per atom, changes by 0.00% when squeezed and by 0.00% when stretched, so d ln m/d ln V is 0.00."]}, "run_times": {"this_property": ["r²SCAN+U relaxation in a fixed cell, 9 runs (32 atoms, 140 k-points, spin-polarised): from 58 s (2 steps) to 2.5 min (6 steps) on 16 vCPUs (AMD EPYC), summing to 15 min.", "r²SCAN+U single point with band energies, 3 runs (32 atoms, 140 k-points, spin-polarised): from 49 s (bands at 69 k-points) to 84 s (bands at 83 k-points) on 16 vCPUs (AMD EPYC), summing to 3.1 min.", "Together these used 5.0 vCPU-hours."]}}